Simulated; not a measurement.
{"formula": "RbKPuBr6", "space_group": "P-31c", "property": "relaxed structure and formation energy", "method": {"name": "r²SCAN+rVV10", "program": "dft", "known_error": "On compounds of Pa to Cm in our tests, with or without rVV10, it missed over 50 measured formation enthalpies by 0.07 to 0.08 eV per atom and 147 volumes by 2.2% on average."}, "notes": ["A learned potential took the relaxation's first steps, and DFT finished it. No distortion of lower symmetry was looked for, except any that an order of spins or orbitals brings, so the crystal may be unstable against one.", "The values with spin–orbit coupling rest on a further run, with no atom moved and the spins started along c. All the others leave it out. With Pa to Cm we haven't tested the coupling's effect on the formation energy against measurement, and it can differ much between functionals and between programs.", "The hull is built from a list of measured and predicted phases of these elements, in the same method. Most of those were relaxed by a learned potential and then loosely by DFT, which in a few left the potential's cell as it was.", "In our tests the cohesive energies of Th to Cm missed by up to 1 eV per atom.", "The density takes Pu's mass number as 244.", "The formation energy is relative to bcc Rb, bcc K, distorted δ-Pu (not its usual form, antiferromagnetic in r²SCAN+rVV10, unlike the real metal) and solid Br₂.", "Our list of phases has no other structure of this formula, so none was compared.", "A partly filled 5f shell has several states in r²SCAN, and a calculation can end in one that is up to 0.1 eV per atom above the lowest, with another gap and another ranking of the magnetic orders.", "The moments on plutonium are the spins alone, without the orbital moment, which opposes the spin and is usually as large or larger. The real moments on plutonium, and their order, may be quite different, or they may vanish.", "Plutonium has no stable isotope, so this crystal is radioactive.", "r²SCAN+rVV10 can choose the wrong magnetic order, or give one to a crystal that really has none."], "caution": "Some of these results are doubtful; see the notes after them.", "values": {"formation_energy_eV_per_atom": -1.774, "energy_above_hull_meV_per_atom": 49, "cohesive_energy_eV_per_atom": 3.37, "band_gap_eV": 1.02, "gap_is_direct": false, "least_direct_gap_eV": 1.03, "density_g_per_cm3": 3.93, "volume_Å3_per_atom": 39.81, "magnetic_order": "ferromagnetic", "kind_of_order_is_decided_in_this_method": false, "net_moment_μB_per_formula_unit": 4.0, "formation_energy_with_spin_orbit_eV_per_atom": -1.783, "band_gap_with_spin_orbit_eV": 1.05, "dimensions_of_bonding": 3, "is_polar": false, "nearest_neighbours_Å": {"Pu–Br": 2.76, "K–Br": 3.26, "Rb–Br": 3.38}, "neighbours": {"Rb": "6 Br at 3.38 Å [RbBr₆ octahedron, angles 81 to 99°]", "K": "6 Br at 3.26 Å [KBr₆ octahedron, angles 72 to 99°]", "Pu": "6 Br at 2.76 Å [PuBr₆ octahedron]", "Br": "1 Pu at 2.76 Å, 1 K at 3.26 Å and 1 Rb at 3.38 Å"}, "lowest_mixture_of_other_formulas": [{"formula": "K2PuBr6", "space_group": "P2_1/c", "share_of_atoms": 0.5, "formation_energy_eV_per_atom": -1.814, "structure_is_from": "Alexandria"}, {"formula": "Rb2PuBr6", "space_group": "P6_3mc", "share_of_atoms": 0.5, "formation_energy_eV_per_atom": -1.833, "structure_is_by_analogy": true}], "energy_above_that_mixture_meV_per_atom": 49}, "structure": {"cell": {"a": 8.042, "c": 12.793}, "sites": [["Rb", "2b", 0, 0, 0], ["K", "2c", "1/3", "2/3", 0.25], ["Pu", "2d", "2/3", "1/3", 0.25], ["Br", "12i", 0.0467, 0.3898, 0.627]], "relaxed_in": "r²SCAN+rVV10", "before_relaxation": {"source": "a calculated one from the Alexandria database", "space_group": "P-31c", "cell": {"a": 8.129, "c": 13.794}, "sites": [["Rb", "2b", 0, 0, 0], ["K", "2c", "1/3", "2/3", 0.25], ["Pu", "2d", "2/3", "1/3", 0.25], ["Br", "12i", 0.052, 0.3915, 0.6337]]}}, "notes_on_the_results": {"notes": ["The magnetic order is undecided, since the lowest states are too close to rank with confidence.", "A distortion to a lower symmetry strains the crystal by up to 1.2% and shifts atoms by up to 0.04 Å, which is averaged out in the structure that is given.", "The band gap is indirect, from Γ to a point near k = (0.44, −0.22, 0.33). Both edges of the gap belong to the majority spin. The least direct gap within one spin lies at Γ. r²SCAN puts the filled 5f levels of plutonium too high and the empty ones too low, so the real gap may be much wider than r²SCAN's, as it was by 1.5 to 2 eV in our tests of three dioxides. Here k is in the reciprocal axes of the conventional cell."]}, "run_times": {"relaxation_and_ground_state": ["The learned potential PET-OMat, first guess at the structure, which DFT may not use (18 atoms): 7 s on 4 vCPUs (Intel Xeon).", "r²SCAN+rVV10 single point, 3 runs (18 atoms, 18 k-points, spin-polarised): from 1.9 min (light settings) to 3.8 min on 4 vCPUs (Intel Xeon), summing to 8.1 min.", "r²SCAN+rVV10 single point, 17 runs (spin-polarised): from 15 s (18 atoms, 48 k-points, light settings) to 5.3 min (36 atoms, 16 k-points, light settings) on 16 vCPUs, summing to 37 min.", "r²SCAN+rVV10 relaxation, 9 runs (spin-polarised): from 1.7 min (18 atoms, 24 k-points, 2 steps) to 27 min (36 atoms, 36 k-points, 2 steps) on 16 vCPUs, summing to 91 min.", "r²SCAN+rVV10 single point with band energies, 3 runs (18 atoms, spin-polarised): from 97 s (12 k-points, bands at 17 k-points) to 2.9 min (60 k-points, bands at 65 k-points) on 16 vCPUs (Intel Xeon), summing to 7.1 min.", "r²SCAN+rVV10+SOC single point with band energies (18 atoms, 12 k-points, bands at 17 k-points): 6.5 min on 16 vCPUs (Intel Xeon).", "Together these used 38 vCPU-hours."]}}